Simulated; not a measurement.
{"formula": "BaCaMgAsP", "space_group": "Cmc2_1", "property": "refractive index and optical absorption", "method": {"name": "r²SCAN+rVV10 by independent particles, moved to HSE06's gap, without excitons, local fields, phonons or spin–orbit coupling", "program": "dft", "known_error": "In our tests on 54 crystals with direct gaps over 1.2 eV, it missed the refractive index measured below the gap by 3% on average, while Abbe numbers were about a quarter too high, and absorption near the edge was often only half the measured."}, "notes": ["The onsets share the error of HSE06's gap. In our tests on 150 semiconductors to which it gave 1 to 4 eV, HSE06 missed the measured gap by 0.3 eV on average, and was up to about 1 eV too narrow in ionic ones.", "Coordinates of k are in the reciprocal axes of the conventional cell."], "caution": "Some of these results are doubtful; see the notes after them.", "structure": {"cell": {"a": 4.394, "b": 17.381, "c": 7.118}, "sites": [["Ba", "4a", 0, 0.2018, 0], ["Ca", "4a", 0, 0.0287, 0.309], ["Mg", "4a", 0, 0.4066, 0.1412], ["As", "4a", 0, 0.4443, 0.5171], ["P", "4a", 0, 0.1613, 0.5511]], "relaxed_in": "r²SCAN+rVV10", "starting_structure": "a calculated one from the Open Quantum Materials Database"}, "values": {"refractive_index_at_long_wavelengths": 2.79, "electronic_permittivity": 7.78, "refractive_index_at_589_nm": 3.3, "refractive_index_at_589_nm_by_polarisation": {"along a": 3.25, "along b": 3.35, "along c": 3.29}, "birefringence_at_long_wavelengths": 0.053, "birefringence_at_589_nm": 0.106, "abbe_number": null, "onset_of_direct_absorption_at_1_per_μm_eV": 1.89, "onset_above_band_gap_eV": 0.58, "onset_of_direct_absorption_at_10_per_μm_eV": 2.49, "direct_absorption_at_589_nm_per_μm": 2.0, "efficiency_of_an_ideal_solar_cell_0.5_μm_thick_by_direct_absorption_percent": 19.2}, "ground_state": {"method": "r²SCAN+rVV10", "program": "dft", "energy_above_hull_meV_per_atom": 4, "magnetic_order": "none"}, "notes_on_the_results": {"notes": ["Every transition is moved up by 0.29 eV, which makes the least direct gap 1.50 eV, as in HSE06. The band gap in HSE06 is 1.31 eV, and without phonons nothing is absorbed between the two.", "The transition across r²SCAN+rVV10's least direct gap, at the zone-boundary point k = (0, 1, 0), is weak: its Kane energy 2|p|²/m is 0.20 eV, as a mean over polarisations (0.00 along a, 0.00 along b and 0.60 along c). The first transition at that point whose mean Kane energy is 1 eV or more lies 1.00 eV higher.", "Direct absorption that is under 1 per μm, but can still matter in a thick piece, begins at the least direct gap of 1.50 eV.", "Some polarisation reaches 1 per μm at 1.56 eV, and at 2.03 eV all of them do, a spread of 0.47 eV. By axis, it is first reached at 1.90 eV along a, 1.84 eV along b and 1.56 eV along c. In between, the strongest absorption falls back to 0.98 per μm, at 1.82 eV.", "Up to 9 eV, the mean ε₂, smoothed, has a peak of 13 at 4.3 eV.", "Light of 589 nm lies above the direct gap, so the index there is the real part of a complex one, which we haven't tested and which can change fast with the wavelength. The mean index rises by 0.5996 from 656 to 486 nm, for an Abbe number of 3.8, which doesn't count, since the crystal absorbs at or near those wavelengths.", "Sunlight (AM1.5G) offers 35.6 mA/cm² above the band gap of 1.31 eV, of which a film 500 nm thick on a mirror, with no reflection at its front, absorbs 20.8 by direct transitions. With only the radiative loss of a perfect absorber with that gap, a film's efficiency would be 19.2%.", "The remaining notes are on the crystal's structure and ground state.", "At its size, the gap in r²SCAN+rVV10 is typically 20 to 40% too narrow, by our tests, and can be under half the real one."]}, "run_times": {"this_property": ["HSE06 single point with band energies (10 atoms, 48 k-points, bands at 3 k-points): 39 s on 16 vCPUs (AMD EPYC).", "r²SCAN+rVV10 single point with independent-particle optics, 2 runs (10 atoms, 60 k-points): 31 s (1 k-point for the optics, 36 empty bands) and 4.1 min (69 empty bands) on 4 vCPUs (AMD EPYC).", "Together these used 29 vCPU-minutes."]}}